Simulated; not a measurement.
{"subject": "Diffusion of P along the Σ13 (510)[001] symmetric tilt boundary of Cu (fcc)", "series": ["Solutes and the host's own atoms diffusing along the Σ13 (510)[001] symmetric tilt boundary of Cu (fcc), in which the moving element changes", "Diffusion of P along grain boundaries of Cu (fcc), in which the boundary changes", "Diffusion of P along the Σ13 (510)[001] symmetric tilt boundary of metals, in which the host changes"], "method": "Plane-wave PAW r²SCAN, at a cutoff of 450 eV, with no spin–orbit coupling, zero-point energy, tunnelling or entropy. The periodic cell has 204 sites and one defect, 9.1 Å from its images. Its size is fixed, as are the atoms at its second boundary, 12.1 Å away. The perfect crystal's cell has 108 sites, and meshes that are about as dense. A learned potential proposed the defect's forms and the hops between them, some of several atoms at once, within about 4.5 Å of the boundary. An optimiser of ours then relaxed on r²SCAN's forces the forms that might be lowest, and the forms and saddles of the lowest routes, aiming at 0.03 eV/Å, on 4 k-points and with a Gaussian smearing of 0.25 eV. Those runs had no spin. It passed by those of the host's hops that the potential, corrected by the case's DFT results, put about 0.3 eV or more under their route's top. For some lesser hop it found only a path that stays under the route's top, and no saddle. Hops in which atoms pass from site to site in a ring round the cell were left out. Each relaxed hop was traced from end to end, in steps that move no atom by more than about 1 Å, so a short one may have no points but its ends and its top. No frequencies were calculated. Each energy is a single point on 25 k-points, with a search for lower electronic states, extrapolated from a smearing of 0.15 eV. There the program solves a few k-points and interpolates to the rest, and the search's trials take a coarser mesh. The other methods are such single points on r²SCAN's deciding structures, on 25 k-points, scaled to their own volume of Cu: PBEsol (360 eV, lengths × 0.9964) and RPBE (360 eV, lengths × 1.0269). Lengths, charges and moments are r²SCAN's. A route is a chain of hops that carries P on without end, at least partly along the named direction, and its migration barrier is its highest point over that defect's lowest form. A guest and its vacancy or extra atom travel together, within about half the cell's width, so routes on which they part are left out. Each activation energy counts from the lowest state in its own cell, so where the boundary binds the mover it can have a higher one than the crystal and still carry more. An activation energy adds the cost of forming that defect from the lowest state of P in the same cell, with the host's atoms taken from or given to the perfect crystal.", "known_errors": "In random cases without a gap, a second search, twice as hard and on another potential, changed the easiest direction's value by 0.03 eV on average (2% of the mean value), and by over 0.1 eV in 4 of 32, and the other direction's by 0.02 eV on average (1% of the mean value), and by over 0.1 eV in 3 of 32. In tests, mostly of metals' grain boundaries, a new search in a cell of about twice the area changed the easiest direction's value by 0.15 eV on average (8% of the mean value), and by over 0.1 eV in 7 of 12, and the other direction's by 0.13 eV on average (6% of the mean value), and by over 0.1 eV in 3 of 11. One ordered boundary or interface at 0 K isn't a real one, which is more disordered and has many routes.", "lab_check": "This sort missed its lab check, of activation energies in metals. Differences between guests in one metal were off by 0.41 eV, or 148% of their measured size. Differences between metals' self-diffusion were off by 0.50 eV, or 54% of their measured size. Most guests' measurements are of the triple product, which includes segregation, and were compared with the route's top over the guest in the perfect crystal. The median of three of our higher-energy boundaries stood for a polycrystal. Each was taken in its easiest direction, though a real polycrystal needs the harder ones too.", "clean_boundary": {"method": "r²SCAN", "crystal": "fcc", "sigma": 13, "disorientation_deg": 22.62, "energy_J_m2": 0.942, "excess_volume_A": 0.22, "work_of_separation_J_m2": 2.78, "roomiest_hole_radius_A": 2.04, "roomiest_hole_radius_in_the_bulk_A": 1.79, "repeat_in_coincidence_cells": 1, "found_by": "A search of 1,031 trials on interatomic potentials, ranked by the learned PET-MAD, varied the grains' slide, the boundary's number of atoms and its repeat, at the crystal's composition. r²SCAN relaxed the lowest candidates, and this is the lowest of those that ended soundly, or the simplest that ties with it. Another form lies within 3% of its energy."}, "doubts": ["Some of these results are doubtful; see the notes after them."], "in_the_perfect_crystal": [{"defect": "P on a site", "searched": {"PET-MAD": {"starts": 5, "forms": 1}, "r²SCAN": {"forms": 1}}, "forms": [{"form": "A", "P": {"neighbours_A": {"Cu": [2.53, 2.53, 2.53, 2.53, 2.53, 2.53, 2.53, 2.53, 2.53, 2.53, 2.53, 2.53]}, "next_atom_beyond_those_A": 3.6, "Voronoi_volume_A3": 11.4, "from_the_nearest_Cu_site_A": 0.0, "Bader_charge_e": -0.57}, "over_the_lowest_form_eV": {"r²SCAN": 0.0}}], "lowest_form_over_the_lowest_state_of_P_here_eV": {"r²SCAN": 0.0, "PBEsol": 0.0, "RPBE": 0.0}}, {"defect": "P in place of Cu, with one Cu vacancy", "searched": {"PET-MAD": {"starts": 20, "forms": 5, "paths": 9}, "r²SCAN": {"forms": 1, "paths": 2}}, "forms": [{"form": "A", "P": {"neighbours_A": {"Cu": [2.48, 2.48, 2.48, 2.48, 2.5, 2.53, 2.53, 2.53, 2.53, 2.53, 2.54]}, "next_atom_beyond_those_A": 3.59, "Voronoi_volume_A3": 12.0, "from_the_nearest_Cu_site_A": 0.01, "Bader_charge_e": -0.57}, "emptiest_Cu_site_before_it_was_emptied": {"neighbours_A": {"Cu": [2.53, 2.53, 2.53, 2.53, 2.53, 2.53, 2.53, 2.53, 2.53, 2.53, 2.53, 2.53]}, "next_atom_beyond_those_A": 3.58, "Voronoi_volume_A3": 11.4}, "nearest_atom_to_that_site_now_A": 2.47, "P_to_that_A": 2.52, "over_the_lowest_form_eV": {"r²SCAN": 0.0}}], "lowest_form_over_the_lowest_state_of_P_here_eV": {"r²SCAN": 0.89, "PBEsol": 1.01, "RPBE": 0.78}, "main_hops": [{"hop": 1, "between_forms": ["A", "A"], "atoms_that_move_A": [["P", 2.52]], "P_at_the_top": {"neighbours_A": {"Cu": [2.25, 2.25, 2.26, 2.26]}, "next_atom_beyond_those_A": 2.73, "Voronoi_volume_A3": 14.1, "Bader_charge_e": -0.41}, "top_over_its_two_ends_eV": {"r²SCAN": [0.6, 0.6]}, "top_over_the_lowest_form_eV": {"r²SCAN": 0.6}}, {"hop": 2, "between_forms": ["A", "A"], "atoms_that_move_A": [["Cu", 2.42]], "Cu_at_the_top": {"neighbours_A": {"P": [2.25], "Cu": [2.34, 2.36, 2.37, 2.68, 2.68, 2.79, 2.79]}, "next_atom_beyond_those_A": 3.22, "Voronoi_volume_A3": 14.4, "Bader_charge_e": 0.15}, "top_over_its_two_ends_eV": {"r²SCAN": [0.62, 0.62]}, "top_over_the_lowest_form_eV": {"r²SCAN": 0.62}}], "lowest_route_in_any_direction": {"hops_in_a_repeat": 4, "repeat_A": 2.53, "highest_hop": 2, "migration_barrier_eV": {"r²SCAN": 0.62, "PBEsol": 0.63, "RPBE": 0.51}}}, {"defect": "P as an interstitial, or on a site beside an interstitial Cu atom", "searched": {"PET-MAD": {"starts": 59, "forms": 5, "paths": 168}, "r²SCAN": {"forms": 1, "paths": 1, "further_tops_looked_at": 1}}, "forms": [{"form": "A", "P": {"neighbours_A": {"Cu": [2.06, 2.15, 2.15, 2.15, 2.16, 2.39]}, "next_atom_beyond_those_A": 2.72, "Voronoi_volume_A3": 9.7, "from_the_nearest_Cu_site_A": 1.21, "Bader_charge_e": -0.44}, "host_atoms_well_off_their_sites": 1, "over_the_lowest_form_eV": {"r²SCAN": 0.0}}], "lowest_form_over_the_lowest_state_of_P_here_eV": {"r²SCAN": 2.29, "PBEsol": 2.41, "RPBE": 1.87}, "main_hops": [{"hop": 1, "between_forms": ["A", "A"], "atoms_that_move_A": [["P", 1.71], ["Cu", 1.21]], "P_at_the_top": {"neighbours_A": {"Cu": [2.02, 2.02, 2.27, 2.27, 2.28, 2.28]}, "next_atom_beyond_those_A": 2.79, "Voronoi_volume_A3": 9.8, "Bader_charge_e": -0.4}, "top_over_its_two_ends_eV": {"r²SCAN": [0.63, 0.63]}, "top_over_the_lowest_form_eV": {"r²SCAN": 0.63}}], "lowest_route_in_any_direction": {"hops_in_a_repeat": 2, "repeat_A": 2.53, "highest_hop": 1, "migration_barrier_eV": {"r²SCAN": 0.63, "PBEsol": 0.64, "RPBE": 0.55}}}], "at_the_boundary": [{"defect": "P on a site", "searched": {"PET-MAD": {"starts": 31, "forms": 15}, "r²SCAN": {"forms": 2}}, "forms": [{"form": "A", "P": {"height_A": 1.23, "neighbours_A": {"Cu": [2.25, 2.31, 2.34, 2.35, 2.36, 2.41, 2.52, 2.54, 2.82, 2.86]}, "next_atom_beyond_those_A": 3.32, "Voronoi_volume_A3": 11.6, "from_the_nearest_Cu_site_A": 0.11, "Bader_charge_e": -0.56}, "over_the_lowest_form_eV": {"r²SCAN": 0.0}}], "lowest_form_over_the_lowest_state_of_P_here_eV": {"r²SCAN": 0.0, "PBEsol": 0.0, "RPBE": 0.04}}, {"defect": "P in place of Cu, with one Cu vacancy", "searched": {"PET-MAD": {"starts": 292, "forms": 265, "paths": 311}, "r²SCAN": {"forms": 23, "paths": 15, "further_tops_looked_at": 6}}, "forms": [{"form": "A", "P": {"height_A": 1.23, "neighbours_A": {"Cu": [2.2, 2.26, 2.32, 2.33, 2.36, 2.36, 2.43, 2.71, 2.75]}, "next_atom_beyond_those_A": 3.31, "Voronoi_volume_A3": 11.1, "from_the_nearest_Cu_site_A": 0.08, "Bader_charge_e": -0.59}, "emptiest_Cu_site_before_it_was_emptied": {"height_A": 0.0, "neighbours_A": {"Cu": [2.37, 2.37, 2.37, 2.37, 2.38, 2.38, 2.41, 2.41, 2.51, 2.51]}, "next_atom_beyond_those_A": 3.21, "Voronoi_volume_A3": 10.6}, "nearest_atom_to_that_site_now_A": 2.04, "P_to_that_A": 2.47, "over_the_lowest_form_eV": {"r²SCAN": 0.0}}, {"form": "B", "P": {"height_A": 1.2, "neighbours_A": {"Cu": [2.24, 2.3, 2.33, 2.35, 2.36, 2.38, 2.57, 2.68, 2.73, 2.75]}, "next_atom_beyond_those_A": 3.3, "Voronoi_volume_A3": 11.4, "from_the_nearest_Cu_site_A": 0.06, "Bader_charge_e": -0.56}, "emptiest_Cu_site_before_it_was_emptied": {"height_A": 0.0, "neighbours_A": {"Cu": [2.37, 2.37, 2.37, 2.37, 2.38, 2.38, 2.41, 2.41, 2.51, 2.51]}, "next_atom_beyond_those_A": 3.21, "Voronoi_volume_A3": 10.6}, "nearest_atom_to_that_site_now_A": 2.02, "P_to_that_A": 4.3, "over_the_lowest_form_eV": {"r²SCAN": 0.3}}, {"form": "C", "P": {"height_A": 1.25, "neighbours_A": {"Cu": [2.25, 2.3, 2.31, 2.35, 2.35, 2.41, 2.49, 2.55]}, "next_atom_beyond_those_A": 2.85, "Voronoi_volume_A3": 11.7, "from_the_nearest_Cu_site_A": 0.15, "Bader_charge_e": -0.55}, "emptiest_Cu_site_before_it_was_emptied": {"height_A": 1.16, "neighbours_A": {"Cu": [2.31, 2.36, 2.41, 2.42, 2.42, 2.5, 2.56, 2.56, 2.65, 2.65]}, "next_atom_beyond_those_A": 3.36, "Voronoi_volume_A3": 11.9}, "nearest_atom_to_that_site_now_A": 1.98, "P_to_that_A": 3.53, "over_the_lowest_form_eV": {"r²SCAN": 0.53}}, {"form": "D", "P": {"height_A": 0.35, "neighbours_A": {"Cu": [2.25, 2.25, 2.3, 2.3, 2.32, 2.4, 2.47, 2.48]}, "next_atom_beyond_those_A": 3.08, "Voronoi_volume_A3": 11.8, "from_the_nearest_Cu_site_A": 1.86, "Bader_charge_e": -0.53}, "emptiest_Cu_site_before_it_was_emptied": {"height_A": 1.16, "neighbours_A": {"Cu": [2.31, 2.36, 2.41, 2.42, 2.42, 2.5, 2.56, 2.56, 2.65, 2.65]}, "next_atom_beyond_those_A": 3.36, "Voronoi_volume_A3": 11.9}, "nearest_atom_to_that_site_now_A": 1.99, "P_to_that_A": 1.99, "over_the_lowest_form_eV": {"r²SCAN": 0.59}}, {"form": "E", "P": {"height_A": 2.03, "neighbours_A": {"Cu": [2.34, 2.36, 2.36, 2.44, 2.44, 2.45, 2.56, 2.62, 2.7, 2.84]}, "next_atom_beyond_those_A": 3.32, "Voronoi_volume_A3": 12.5, "from_the_nearest_Cu_site_A": 0.22, "Bader_charge_e": -0.54}, "emptiest_Cu_site_before_it_was_emptied": {"height_A": 1.77, "neighbours_A": {"Cu": [2.38, 2.44, 2.49, 2.49, 2.51, 2.51, 2.52, 2.52, 2.61, 2.63, 2.63, 2.67]}, "next_atom_beyond_those_A": 3.35, "Voronoi_volume_A3": 11.4}, "nearest_atom_to_that_site_now_A": 2.14, "P_to_that_A": 2.33, "over_the_lowest_form_eV": {"r²SCAN": 1.32}}, {"form": "F", "P": {"height_A": 1.22, "neighbours_A": {"Cu": [2.31, 2.31, 2.34, 2.34, 2.37, 2.38, 2.49]}, "next_atom_beyond_those_A": 3.12, "Voronoi_volume_A3": 12.6, "from_the_nearest_Cu_site_A": 0.7, "Bader_charge_e": -0.52}, "emptiest_Cu_site_before_it_was_emptied": {"height_A": 0.0, "neighbours_A": {"Cu": [2.46, 2.46, 2.51, 2.51, 2.52, 2.52, 2.52, 2.52, 2.56, 2.56, 2.57, 2.57]}, "next_atom_beyond_those_A": 3.53, "Voronoi_volume_A3": 11.4}, "nearest_atom_to_that_site_now_A": 2.12, "P_to_that_A": 2.12, "over_the_lowest_form_eV": {"r²SCAN": 1.45}}, {"form": "G", "P": {"height_A": 0.04, "neighbours_A": {"Cu": [2.39, 2.4, 2.4, 2.5, 2.5, 2.5, 2.51, 2.52, 2.53, 2.57, 2.69]}, "next_atom_beyond_those_A": 3.54, "Voronoi_volume_A3": 11.8, "from_the_nearest_Cu_site_A": 0.07, "Bader_charge_e": -0.57}, "emptiest_Cu_site_before_it_was_emptied": {"height_A": 1.9, "neighbours_A": {"Cu": [2.42, 2.42, 2.46, 2.49, 2.49, 2.55, 2.62, 2.62, 2.64, 2.64, 2.65, 2.84]}, "next_atom_beyond_those_A": 3.42, "Voronoi_volume_A3": 11.9}, "nearest_atom_to_that_site_now_A": 2.13, "P_to_that_A": 2.46, "over_the_lowest_form_eV": {"r²SCAN": 1.49}}], "lowest_form_over_the_lowest_state_of_P_here_eV": {"r²SCAN": 0.0, "PBEsol": 0.01, "RPBE": 0.0}, "main_hops": [{"hop": 1, "between_forms": ["B", "C"], "atoms_that_move_A": [["Cu", 2.31]], "Cu_at_the_top": {"height_A": 0.61, "neighbours_A": {"Cu": [2.25, 2.27, 2.29, 2.51, 2.52, 2.52, 2.61]}, "next_atom_beyond_those_A": 2.98, "Voronoi_volume_A3": 13.3, "Bader_charge_e": 0.02}, "top_over_its_two_ends_eV": {"r²SCAN": [0.61, 0.38]}, "top_over_the_lowest_form_eV": {"r²SCAN": 0.91}}, {"hop": 2, "between_forms": ["C", "D"], "atoms_that_move_A": [["P", 1.98]], "P_at_the_top": {"height_A": 0.78, "neighbours_A": {"Cu": [2.21, 2.21, 2.26, 2.29, 2.37, 2.4]}, "next_atom_beyond_those_A": 2.94, "Voronoi_volume_A3": 12.6, "Bader_charge_e": -0.48}, "top_over_its_two_ends_eV": {"r²SCAN": [0.38, 0.32]}, "top_over_the_lowest_form_eV": {"r²SCAN": 0.91}}, {"hop": 3, "between_forms": ["G", "F"], "atoms_that_move_A": [["P", 2.1]], "P_at_the_top": {"height_A": 0.33, "neighbours_A": {"Cu": [2.26, 2.26, 2.31, 2.33, 2.33]}, "next_atom_beyond_those_A": 2.73, "Voronoi_volume_A3": 13.3, "Bader_charge_e": -0.48}, "top_over_its_two_ends_eV": {"r²SCAN": [0.29, 0.33]}, "top_over_the_lowest_form_eV": {"r²SCAN": 1.78}}, {"hop": 4, "between_forms": ["one that isn't listed", "one that isn't listed"], "atoms_that_move_A": [["Cu", 2.37], ["Cu", 2.0], ["Cu", 1.6]], "Cu_at_the_top": {"height_A": 3.07, "neighbours_A": {"P": [2.28], "Cu": [2.33, 2.35, 2.4, 2.47, 2.57, 2.68, 2.78]}, "next_atom_beyond_those_A": 3.14, "Voronoi_volume_A3": 13.2, "Bader_charge_e": 0.09}, "top_over_the_lowest_form_eV": {"r²SCAN": 1.87}}, {"hop": 5, "between_forms": ["one that isn't listed", "E"], "atoms_that_move_A": [["Cu", 2.19]], "Cu_at_the_top": {"height_A": 2.7, "neighbours_A": {"P": [2.28], "Cu": [2.36, 2.37, 2.4, 2.55]}, "next_atom_beyond_those_A": 2.85, "Voronoi_volume_A3": 14.4, "Bader_charge_e": 0.16}, "top_over_the_lowest_form_eV": {"r²SCAN": 1.89}}, {"hop": 6, "between_forms": ["F", "E"], "atoms_that_move_A": [["Cu", 2.22], ["P", 0.88]], "P_at_the_top": {"height_A": 1.38, "neighbours_A": {"Cu": [2.22, 2.26, 2.28, 2.34, 2.38, 2.4]}, "next_atom_beyond_those_A": 2.78, "Voronoi_volume_A3": 12.0, "Bader_charge_e": -0.51}, "top_over_its_two_ends_eV": {"r²SCAN": [0.44, 0.57]}, "top_over_the_lowest_form_eV": {"r²SCAN": 1.89}}], "lowest_route_along_[001]": {"hops_in_a_repeat": 8, "repeat_A": {"[001]": 3.58, "[1-50]": 0.0}, "highest_hop": 2, "migration_barrier_eV": {"r²SCAN": 0.91, "PBEsol": 0.96, "RPBE": 0.8}}, "lowest_route_along_[1-50]": {"hops_in_a_repeat": 22, "repeat_A": {"[001]": 0.0, "[1-50]": 9.12}, "highest_hop": 6, "migration_barrier_eV": {"r²SCAN": 1.89, "PBEsol": 1.97, "RPBE": 1.66}}}, {"defect": "P as an interstitial, or on a site beside an interstitial Cu atom", "searched": {"PET-MAD": {"starts": 185, "forms": 78, "paths": 480}, "r²SCAN": {"forms": 19, "paths": 13, "further_tops_looked_at": 9}}, "forms": [{"form": "A", "P": {"height_A": 1.23, "neighbours_A": {"Cu": [2.28, 2.28, 2.29, 2.31, 2.4, 2.42, 2.45, 2.49, 2.6, 2.93]}, "next_atom_beyond_those_A": 3.3, "Voronoi_volume_A3": 11.1, "from_the_nearest_Cu_site_A": 0.23, "Bader_charge_e": -0.55}, "Cu_atom_farthest_off_a_site": {"height_A": 0.18, "neighbours_A": {"P": [2.28], "Cu": [2.33, 2.36, 2.37, 2.39, 2.4, 2.42, 2.51, 2.55, 2.56, 2.89]}, "next_atom_beyond_those_A": 3.54, "Voronoi_volume_A3": 10.7, "from_the_nearest_Cu_site_A": 1.81}, "P_to_that_A": 2.28, "host_atoms_well_off_their_sites": 1, "over_the_lowest_form_eV": {"r²SCAN": 0.0}}, {"form": "B", "P": {"height_A": 0.05, "neighbours_A": {"Cu": [2.26, 2.27, 2.3, 2.3, 2.3, 2.31, 2.31, 2.48, 2.49, 2.76, 2.91]}, "next_atom_beyond_those_A": 3.58, "Voronoi_volume_A3": 9.9, "from_the_nearest_Cu_site_A": 1.92, "Bader_charge_e": -0.57}, "over_the_lowest_form_eV": {"r²SCAN": 0.04}}, {"form": "C", "P": {"height_A": 1.22, "neighbours_A": {"Cu": [2.13, 2.25, 2.26, 2.27, 2.28, 2.43, 2.44, 2.66, 2.68]}, "next_atom_beyond_those_A": 3.07, "Voronoi_volume_A3": 10.5, "from_the_nearest_Cu_site_A": 1.24, "Bader_charge_e": -0.54}, "host_atoms_well_off_their_sites": 1, "over_the_lowest_form_eV": {"r²SCAN": 0.06}}, {"form": "D", "P": {"height_A": 0.0, "neighbours_A": {"Cu": [2.4, 2.45, 2.48, 2.5, 2.51, 2.52, 2.53, 2.53, 2.54, 2.54, 2.55, 2.56]}, "next_atom_beyond_those_A": 3.59, "Voronoi_volume_A3": 11.1, "from_the_nearest_Cu_site_A": 0.06, "Bader_charge_e": -0.58}, "Cu_atom_farthest_off_a_site": {"height_A": 0.02, "neighbours_A": {"Cu": [2.32, 2.35, 2.35, 2.35, 2.36, 2.37, 2.37, 2.51, 2.56, 2.67, 2.72]}, "next_atom_beyond_those_A": 3.66, "Voronoi_volume_A3": 10.5, "from_the_nearest_Cu_site_A": 1.83}, "P_to_that_A": 5.07, "host_atoms_well_off_their_sites": 1, "over_the_lowest_form_eV": {"r²SCAN": 0.74}}, {"form": "E", "P": {"height_A": 1.65, "neighbours_A": {"Cu": [2.27, 2.28, 2.33, 2.35, 2.36, 2.37, 2.4, 2.41, 2.71]}, "next_atom_beyond_those_A": 3.07, "Voronoi_volume_A3": 11.3, "from_the_nearest_Cu_site_A": 0.4, "Bader_charge_e": -0.52}, "Cu_atom_farthest_off_a_site": {"height_A": 0.3, "neighbours_A": {"P": [2.28], "Cu": [2.35, 2.35, 2.39, 2.4, 2.42, 2.46, 2.46, 2.47, 2.57]}, "next_atom_beyond_those_A": 3.18, "Voronoi_volume_A3": 10.7, "from_the_nearest_Cu_site_A": 1.85}, "P_to_that_A": 2.28, "host_atoms_well_off_their_sites": 2, "over_the_lowest_form_eV": {"r²SCAN": 1.59}}], "main_hops": [{"hop": 1, "between_forms": ["A", "A"], "atoms_that_move_A": [["Cu", 2.03], ["Cu", 2.03]], "Cu_at_the_top": {"height_A": 0.42, "neighbours_A": {"P": [2.26], "Cu": [2.32, 2.39, 2.44, 2.47, 2.48, 2.52, 2.69, 2.73, 2.81]}, "next_atom_beyond_those_A": 3.1, "Voronoi_volume_A3": 12.1, "Bader_charge_e": 0.06}, "top_over_its_two_ends_eV": {"r²SCAN": [0.27, 0.27]}, "top_over_the_lowest_form_eV": {"r²SCAN": 0.27}}, {"hop": 2, "between_forms": ["A", "B"], "atoms_that_move_A": [["P", 2.0], ["Cu", 1.93]], "P_at_the_top": {"height_A": 0.58, "neighbours_A": {"Cu": [2.24, 2.27, 2.27, 2.3, 2.33, 2.37, 2.43]}, "next_atom_beyond_those_A": 2.77, "Voronoi_volume_A3": 11.2, "Bader_charge_e": -0.51}, "top_over_its_two_ends_eV": {"r²SCAN": [0.32, 0.28]}, "top_over_the_lowest_form_eV": {"r²SCAN": 0.32}}, {"hop": 3, "between_forms": ["E", "one that isn't listed"], "atoms_that_move_A": [["Cu", 1.94], ["Cu", 1.77], ["Cu", 1.72]], "Cu_at_the_top": {"height_A": 0.03, "neighbours_A": {"Cu": [2.39, 2.45, 2.46, 2.47, 2.48, 2.49, 2.51]}, "next_atom_beyond_those_A": 2.84, "Voronoi_volume_A3": 13.2, "Bader_charge_e": 0.02}, "top": "Its higher end, as no barrier was found between the two.", "top_over_the_lowest_form_eV": {"r²SCAN": 1.59}}, {"hop": 4, "between_forms": ["E", "D"], "atoms_that_move_A": [["P", 2.32], ["Cu", 1.94]], "P_at_the_top": {"height_A": 1.06, "neighbours_A": {"Cu": [2.23, 2.25, 2.3, 2.32, 2.36, 2.4, 2.41]}, "next_atom_beyond_those_A": 2.86, "Voronoi_volume_A3": 12.1, "Bader_charge_e": -0.48}, "top_over_its_two_ends_eV": {"r²SCAN": [0.07, 0.93]}, "top_over_the_lowest_form_eV": {"r²SCAN": 1.66}}], "lowest_route_along_[001]": {"hops_in_a_repeat": 3, "repeat_A": {"[001]": 3.58, "[1-50]": 0.0}, "highest_hop": 2, "migration_barrier_eV": {"r²SCAN": 0.32, "PBEsol": 0.3, "RPBE": 0.26}}, "lowest_route_along_[1-50]": {"hops_in_a_repeat": 10, "repeat_A": {"[001]": 3.58, "[1-50]": 9.12}, "highest_hop": 4, "migration_barrier_eV": {"r²SCAN": 1.66, "PBEsol": 1.7, "RPBE": 1.44}}}], "result": {"in the perfect crystal": {"carried_in_r²SCAN_by": "P in place of Cu, with one Cu vacancy", "activation_energy_eV": {"r²SCAN": 1.5, "PBEsol": 1.64, "RPBE": 1.29}}, "along [001]": {"carried_in_r²SCAN_by": "P as an interstitial, or on a site beside an interstitial Cu atom", "activation_energy_eV": {"r²SCAN": 0.55, "PBEsol": 0.51, "RPBE": 0.48}}, "along [1-50]": {"carried_in_r²SCAN_by": "P in place of Cu, with one Cu vacancy", "activation_energy_eV": {"r²SCAN": 1.89, "PBEsol": 1.91, "RPBE": 1.66}}, "segregation_energy_eV_negative_if_bound": {"r²SCAN": -0.81, "PBEsol": -0.74, "RPBE": -0.73}, "easiest_top_over_the_lowest_state_in_the_perfect_crystal_eV": {"r²SCAN": -0.26, "PBEsol": -0.23, "RPBE": -0.25}, "easiest_direction_less_the_perfect_crystal_eV": {"r²SCAN": -0.95, "PBEsol": -1.13, "RPBE": -0.81}, "agreement": "The methods agree on the sign. In r²SCAN, PBEsol and RPBE the activation energy is lower along the boundary. They span 0.32 eV, or 28% of the largest.", "with_the_segregation_energy_counted": {"about": "That difference plus the segregation energy is the change in the activation energy of the flux of P, while it's dilute and in equilibrium with the perfect crystal. A strongly bound one soon fills its sites, and then gains less.", "easiest_direction_less_the_perfect_crystal_eV": {"r²SCAN": -1.77, "PBEsol": -1.87, "RPBE": -1.54}, "agreement": "The methods agree on the sign. In r²SCAN, PBEsol and RPBE that flux has a lower activation energy along the boundary. They span 0.33 eV, or 18% of the largest."}, "log10_rates": {"about": "The common logarithm of (kT/h) exp(−E/kT), per second, with that activation energy as E. The prefactor is assumed, and entropies and correlation are left out, so it may be off by a few powers of ten.", "at_100_C": {"easiest direction": {"r²SCAN": 5.5, "PBEsol": 6.0, "RPBE": 6.4, "spread": 0.9}, "perfect crystal": {"r²SCAN": -7.4, "PBEsol": -9.3, "RPBE": -4.5, "spread": 4.8}}, "at_400_C": {"easiest direction": {"r²SCAN": 9.0, "PBEsol": 9.3, "RPBE": 9.6, "spread": 0.6}, "perfect crystal": {"r²SCAN": 1.9, "PBEsol": 0.9, "RPBE": 3.5, "spread": 2.6}}}}, "structures": {"of": "P as an interstitial, or on a site beside an interstitial Cu atom, at the boundary, relaxed in r²SCAN", "cell_A": [[10.727, 0.0, 0.0], [0.0, 9.1162, 0.0], [0.0, 0.0, 24.288]], "boundary_at_z_A": 12.14, "symbols": "Cu Cu Cu Cu Cu Cu Cu Cu Cu Cu Cu Cu Cu Cu Cu Cu Cu Cu Cu Cu Cu Cu Cu Cu Cu Cu Cu Cu Cu Cu Cu Cu Cu Cu Cu Cu Cu Cu Cu Cu Cu Cu Cu Cu Cu Cu Cu Cu Cu Cu Cu Cu Cu Cu Cu Cu Cu Cu Cu Cu Cu Cu Cu Cu Cu Cu Cu Cu Cu Cu Cu Cu Cu Cu Cu Cu Cu Cu Cu Cu Cu Cu Cu Cu Cu Cu Cu Cu Cu Cu Cu Cu Cu Cu Cu Cu Cu Cu Cu Cu Cu Cu Cu Cu Cu Cu Cu Cu Cu Cu Cu Cu Cu Cu Cu Cu Cu Cu Cu Cu Cu Cu Cu Cu Cu Cu Cu Cu Cu Cu Cu Cu Cu Cu Cu Cu Cu Cu Cu Cu Cu Cu Cu Cu Cu Cu Cu Cu Cu Cu Cu Cu Cu Cu Cu Cu Cu Cu Cu Cu Cu Cu Cu Cu Cu Cu Cu Cu Cu Cu Cu Cu Cu Cu Cu Cu Cu Cu Cu Cu Cu Cu Cu Cu Cu Cu Cu Cu Cu Cu Cu Cu Cu Cu Cu Cu Cu Cu Cu Cu Cu Cu Cu Cu P", "lowest_form_A": [[2.68, 0.61, 0.0], [0.89, 7.96, 0.0], [2.68, 6.13, 0.0], [0.89, 4.29, 0.0], [2.68, 2.72, 1.16], [0.89, 0.92, 1.52], [2.68, 8.12, 1.77], [0.89, 6.4, 1.9], [0.89, 6.4, 22.39], [2.68, 8.12, 22.52], [0.89, 0.92, 22.77], [2.68, 2.72, 23.13], [6.26, 0.61, 0.0], [4.47, 7.96, 0.0], [6.26, 6.13, 0.0], [4.47, 4.29, 0.0], [6.26, 2.72, 1.16], [4.47, 0.92, 1.52], [6.26, 8.12, 1.77], [4.47, 6.4, 1.9], [4.47, 6.4, 22.39], [6.26, 8.12, 22.52], [4.47, 0.92, 22.77], [6.26, 2.72, 23.13], [9.83, 0.61, 0.0], [8.04, 7.96, 0.0], [9.83, 6.13, 0.0], [8.04, 4.29, 0.0], [9.83, 2.72, 1.16], [8.04, 0.92, 1.52], [9.83, 8.12, 1.77], [8.04, 6.4, 1.9], [8.04, 6.4, 22.39], [9.83, 8.12, 22.52], [8.04, 0.92, 22.77], [9.83, 2.72, 23.13], [2.68, 4.81, 2.23], [0.9, 3.07, 2.74], [2.68, 1.2, 3.15], [0.9, 8.5, 3.48], [2.69, 6.78, 3.8], [0.9, 5.1, 4.1], [2.69, 3.37, 4.43], [0.9, 1.57, 4.81], [2.69, 8.89, 5.21], [0.91, 7.13, 5.57], [2.69, 5.4, 5.91], [0.9, 3.67, 6.2], [2.69, 1.94, 6.52], [0.9, 0.16, 6.91], [2.68, 7.48, 7.33], [0.92, 5.7, 7.68], [2.69, 3.98, 8.01], [0.89, 2.28, 8.29], [2.69, 0.56, 8.59], [0.88, 7.84, 8.99], [2.64, 5.99, 9.51], [0.88, 4.24, 9.84], [2.69, 2.58, 10.1], [0.88, 0.92, 10.35], [2.7, 8.27, 10.54], [0.66, 6.28, 11.08], [0.94, 8.48, 12.18], [2.7, 1.2, 12.11], [0.81, 2.9, 12.1], [2.74, 4.37, 11.74], [2.69, 6.62, 12.32], [2.73, 8.45, 13.81], [0.89, 1.05, 13.91], [2.7, 2.76, 14.01], [0.88, 4.34, 14.34], [2.7, 6.09, 14.78], [0.89, 7.93, 15.29], [2.68, 0.69, 15.72], [0.88, 2.38, 15.95], [2.68, 4.03, 16.23], [0.9, 5.74, 16.6], [2.68, 7.54, 16.95], [0.89, 0.22, 17.36], [2.68, 2.0, 17.77], [0.9, 3.71, 18.08], [2.67, 5.43, 18.37], [0.9, 7.17, 18.7], [2.68, 8.93, 19.08], [0.89, 1.6, 19.48], [2.68, 3.4, 19.86], [0.9, 5.12, 20.19], [2.68, 6.79, 20.48], [0.9, 8.52, 20.81], [2.68, 1.22, 21.14], [0.89, 3.09, 21.55], [2.68, 4.82, 22.06], [6.26, 4.81, 2.24], [4.47, 3.07, 2.74], [6.26, 1.2, 3.14], [4.47, 8.5, 3.48], [6.26, 6.77, 3.8], [4.47, 5.1, 4.1], [6.26, 3.37, 4.43], [4.47, 1.57, 4.81], [6.26, 8.89, 5.19], [4.47, 7.13, 5.59], [6.25, 5.4, 5.9], [4.48, 3.68, 6.2], [6.27, 1.93, 6.52], [4.48, 0.16, 6.9], [6.27, 7.49, 7.29], [4.46, 5.7, 7.71], [6.27, 3.96, 8.0], [4.49, 2.28, 8.29], [6.28, 0.55, 8.62], [4.5, 7.87, 8.96], [6.33, 6.0, 9.36], [4.5, 4.24, 9.85], [6.3, 2.66, 10.19], [4.51, 0.94, 10.34], [6.28, 8.16, 10.61], [4.58, 6.34, 10.93], [4.46, 8.47, 12.16], [6.28, 1.11, 12.13], [4.6, 2.91, 12.14], [6.37, 4.74, 11.89], [4.86, 6.33, 13.28], [6.28, 8.28, 13.72], [4.5, 1.03, 13.92], [6.29, 2.69, 14.06], [4.51, 4.3, 14.42], [6.3, 6.08, 15.09], [4.5, 7.91, 15.33], [6.26, 0.62, 15.68], [4.48, 2.35, 15.98], [6.27, 3.99, 16.3], [4.43, 5.74, 16.6], [6.26, 7.57, 17.04], [4.47, 0.22, 17.39], [6.26, 1.97, 17.77], [4.46, 3.71, 18.09], [6.25, 5.43, 18.37], [4.45, 7.17, 18.71], [6.26, 8.93, 19.11], [4.47, 1.6, 19.48], [6.26, 3.4, 19.86], [4.47, 5.13, 20.18], [6.25, 6.79, 20.48], [4.46, 8.52, 20.81], [6.26, 1.22, 21.14], [4.47, 3.09, 21.55], [6.26, 4.81, 22.05], [9.84, 4.81, 2.24], [8.05, 3.08, 2.74], [9.84, 1.21, 3.14], [8.05, 8.5, 3.47], [9.84, 6.77, 3.8], [8.05, 5.11, 4.1], [9.84, 3.37, 4.43], [8.05, 1.57, 4.8], [9.84, 8.89, 5.19], [8.05, 7.14, 5.56], [9.85, 5.4, 5.9], [8.05, 3.66, 6.19], [9.84, 1.92, 6.52], [8.05, 0.17, 6.9], [9.84, 7.5, 7.27], [8.06, 5.7, 7.63], [9.84, 3.96, 7.99], [8.06, 2.29, 8.3], [9.84, 0.56, 8.62], [8.06, 7.86, 8.96], [9.83, 6.02, 9.31], [8.08, 4.28, 9.87], [9.83, 2.65, 10.2], [8.05, 0.93, 10.34], [9.83, 8.21, 10.61], [8.13, 6.38, 10.98], [8.04, 8.48, 12.14], [9.83, 1.1, 12.15], [8.06, 2.9, 12.13], [9.7, 4.76, 12.31], [7.83, 6.38, 13.29], [9.8, 8.2, 13.67], [8.06, 0.97, 13.94], [9.81, 2.72, 14.06], [8.02, 4.31, 14.42], [9.75, 6.04, 14.9], [8.04, 7.91, 15.34], [9.84, 0.61, 15.65], [8.05, 2.33, 15.98], [9.83, 4.01, 16.27], [8.08, 5.74, 16.67], [9.84, 7.54, 16.99], [8.06, 0.22, 17.39], [9.84, 1.97, 17.75], [8.05, 3.69, 18.1], [9.85, 5.43, 18.39], [8.06, 7.18, 18.72], [9.84, 8.93, 19.09], [8.05, 1.6, 19.49], [9.84, 3.39, 19.86], [8.04, 5.13, 20.18], [9.84, 6.79, 20.49], [8.05, 8.52, 20.81], [9.84, 1.22, 21.14], [8.05, 3.09, 21.55], [9.83, 4.82, 22.05], [0.68, 6.42, 13.38]], "top_of_the_easiest_route_A": [[2.68, 0.61, 0.0], [0.89, 7.96, 0.0], [2.68, 6.13, 0.0], [0.89, 4.29, 0.0], [2.68, 2.72, 1.16], [0.89, 0.92, 1.52], [2.68, 8.12, 1.77], [0.89, 6.4, 1.9], [0.89, 6.4, 22.39], [2.68, 8.12, 22.52], [0.89, 0.92, 22.77], [2.68, 2.72, 23.13], [6.26, 0.61, 0.0], [4.47, 7.96, 0.0], [6.26, 6.13, 0.0], [4.47, 4.29, 0.0], [6.26, 2.72, 1.16], [4.47, 0.92, 1.52], [6.26, 8.12, 1.77], [4.47, 6.4, 1.9], [4.47, 6.4, 22.39], [6.26, 8.12, 22.52], [4.47, 0.92, 22.77], [6.26, 2.72, 23.13], [9.83, 0.61, 0.0], [8.04, 7.96, 0.0], [9.83, 6.13, 0.0], [8.04, 4.29, 0.0], [9.83, 2.72, 1.16], [8.04, 0.92, 1.52], [9.83, 8.12, 1.77], [8.04, 6.4, 1.9], [8.04, 6.4, 22.39], [9.83, 8.12, 22.52], [8.04, 0.92, 22.77], [9.83, 2.72, 23.13], [2.68, 4.8, 2.23], [0.89, 3.07, 2.74], [2.68, 1.2, 3.14], [0.89, 8.5, 3.48], [2.68, 6.76, 3.79], [0.89, 5.09, 4.1], [2.68, 3.35, 4.43], [0.9, 1.56, 4.81], [2.68, 8.88, 5.19], [0.9, 7.12, 5.57], [2.68, 5.38, 5.9], [0.9, 3.65, 6.2], [2.69, 1.9, 6.52], [0.9, 0.14, 6.89], [2.69, 7.47, 7.29], [0.9, 5.68, 7.67], [2.69, 3.94, 7.98], [0.9, 2.23, 8.28], [2.69, 0.51, 8.63], [0.89, 7.85, 8.94], [2.71, 5.97, 9.36], [0.91, 4.19, 9.79], [2.71, 2.58, 10.13], [0.9, 0.89, 10.36], [2.66, 8.12, 10.63], [0.87, 6.31, 10.86], [0.89, 8.42, 12.22], [2.68, 1.12, 12.12], [0.92, 2.92, 12.09], [2.8, 4.55, 11.64], [1.89, 6.26, 12.98], [2.76, 8.36, 13.77], [0.91, 1.03, 13.92], [2.67, 2.76, 14.0], [0.93, 4.44, 14.37], [2.75, 6.13, 15.12], [0.94, 7.94, 15.31], [2.69, 0.68, 15.68], [0.9, 2.4, 15.94], [2.69, 4.01, 16.27], [0.9, 5.76, 16.65], [2.69, 7.6, 17.05], [0.9, 0.25, 17.38], [2.68, 1.99, 17.77], [0.9, 3.72, 18.09], [2.69, 5.44, 18.38], [0.89, 7.19, 18.72], [2.68, 8.95, 19.11], [0.89, 1.61, 19.49], [2.68, 3.4, 19.86], [0.9, 5.14, 20.18], [2.68, 6.8, 20.49], [0.89, 8.53, 20.82], [2.68, 1.23, 21.15], [0.89, 3.1, 21.56], [2.68, 4.82, 22.05], [6.26, 4.8, 2.23], [4.47, 3.07, 2.74], [6.26, 1.2, 3.14], [4.47, 8.49, 3.47], [6.26, 6.76, 3.79], [4.47, 5.09, 4.09], [6.26, 3.35, 4.42], [4.47, 1.55, 4.8], [6.26, 8.88, 5.18], [4.47, 7.12, 5.56], [6.25, 5.38, 5.88], [4.47, 3.65, 6.18], [6.26, 1.9, 6.52], [4.47, 0.14, 6.9], [6.25, 7.48, 7.28], [4.48, 5.68, 7.65], [6.26, 3.94, 7.98], [4.48, 2.25, 8.29], [6.26, 0.52, 8.62], [4.47, 7.83, 8.98], [6.26, 5.99, 9.36], [4.51, 4.24, 9.82], [6.26, 2.62, 10.18], [4.48, 0.9, 10.34], [6.26, 8.13, 10.63], [4.49, 6.33, 11.0], [4.46, 8.48, 12.14], [6.25, 1.1, 12.14], [4.53, 2.9, 12.11], [6.23, 4.83, 12.3], [4.38, 6.41, 13.34], [6.24, 8.2, 13.68], [4.49, 1.03, 13.92], [6.25, 2.74, 14.04], [4.46, 4.32, 14.41], [6.23, 6.05, 14.9], [4.5, 7.94, 15.37], [6.26, 0.63, 15.65], [4.48, 2.36, 15.96], [6.26, 4.01, 16.27], [4.53, 5.75, 16.68], [6.27, 7.55, 17.01], [4.48, 0.24, 17.4], [6.27, 1.98, 17.76], [4.48, 3.7, 18.09], [6.29, 5.43, 18.39], [4.48, 7.19, 18.73], [6.27, 8.94, 19.1], [4.48, 1.61, 19.49], [6.26, 3.4, 19.86], [4.48, 5.13, 20.18], [6.27, 6.8, 20.49], [4.47, 8.53, 20.82], [6.26, 1.22, 21.15], [4.47, 3.1, 21.56], [6.26, 4.82, 22.05], [9.83, 4.81, 2.23], [8.05, 3.07, 2.74], [9.84, 1.2, 3.14], [8.04, 8.5, 3.47], [9.83, 6.77, 3.8], [8.05, 5.09, 4.09], [9.84, 3.35, 4.43], [8.04, 1.56, 4.8], [9.83, 8.88, 5.19], [8.04, 7.12, 5.56], [9.83, 5.38, 5.9], [8.04, 3.65, 6.18], [9.83, 1.9, 6.52], [8.04, 0.14, 6.9], [9.82, 7.48, 7.28], [8.02, 5.68, 7.64], [9.83, 3.94, 7.98], [8.03, 2.25, 8.28], [9.83, 0.52, 8.62], [8.04, 7.83, 8.97], [9.79, 5.99, 9.31], [8.02, 4.23, 9.82], [9.82, 2.6, 10.13], [8.04, 0.91, 10.34], [9.83, 8.17, 10.61], [8.02, 6.33, 10.99], [8.04, 8.51, 12.15], [9.84, 1.17, 12.12], [7.97, 2.92, 12.11], [9.75, 4.53, 11.68], [8.02, 6.42, 13.35], [9.78, 8.38, 13.78], [8.03, 1.04, 13.92], [9.87, 2.76, 14.02], [8.04, 4.3, 14.42], [9.88, 6.12, 14.96], [8.01, 7.95, 15.35], [9.85, 0.67, 15.68], [8.05, 2.36, 15.97], [9.84, 4.03, 16.25], [8.05, 5.76, 16.59], [9.84, 7.58, 16.99], [8.05, 0.24, 17.39], [9.84, 2.0, 17.76], [8.05, 3.72, 18.08], [9.83, 5.44, 18.37], [8.06, 7.18, 18.71], [9.84, 8.94, 19.09], [8.05, 1.61, 19.48], [9.84, 3.4, 19.86], [8.05, 5.13, 20.19], [9.84, 6.8, 20.48], [8.05, 8.53, 20.81], [9.83, 1.23, 21.15], [8.05, 3.09, 21.56], [9.83, 4.82, 22.06], [-0.42, 6.43, 12.72]]}, "notes_on_the_results": {"doubts": ["For P as an interstitial, or on a site beside an interstitial Cu atom, at the boundary: in this narrow cell it can travel through its periodic image, by a closed row of displaced atoms or by leaving a part of itself behind, which is no lone defect's route. Such forms, and the hops whose proposed paths do so, were set aside. "]}, "run_times": ["search for forms and paths on the learned potential PET-MAD, 26 runs (107 to 205 atoms): 1 to 2,527 s each on 8 vCPUs (AMD EPYC, AMD EPYC 9755, Intel Xeon).", "search for forms and paths on the learned potential PET-MAD, 3 runs (203 to 205 atoms): 6,555 to 8,028 s each on 16 vCPUs (AMD EPYC 9755).", "force constants on the learned potential PET-MAD, from which DFT's optimiser starts, 26 runs (203 to 205 atoms): 77 to 503 s each on 8 vCPUs (AMD EPYC 9755).", "r²SCAN relaxations of forms, paths and saddles in the DFT code, 32 runs (203 to 205 atoms): 9 to 135 s each on one H100.", "r²SCAN single point, with a search for lower electronic states, in the DFT code, 22 runs (203 to 205 atoms): 52 to 70 s each on one H100.", "PBEsol stresses of the perfect crystal, for its lattice, in the DFT code (1 atoms): 4 s on 16 vCPUs (AMD EPYC).", "PBEsol single point, with a search for lower electronic states, in the DFT code, 11 runs (203 to 205 atoms): 30 to 41 s each on one H100.", "RPBE stresses of the perfect crystal, for its lattice, in the DFT code (1 atoms): 5 s on 16 vCPUs (AMD EPYC).", "RPBE single point, with a search for lower electronic states, in the DFT code, 11 runs (203 to 205 atoms): 32 to 47 s each on one H100.", "r²SCAN single point, with a search for lower electronic states, in the DFT code, 4 runs (107 to 204 atoms): 30 to 47 s each on one H200.", "PBEsol single point, with a search for lower electronic states, in the DFT code (204 atoms): 31 s on one H200.", "RPBE single point, with a search for lower electronic states, in the DFT code (204 atoms): 33 s on one H200.", "r²SCAN relaxations of forms, paths and saddles in the DFT code, 8 runs (107 to 109 atoms): 58 to 1,344 s each on 8 vCPUs (AMD EPYC).", "r²SCAN single point, with a search for lower electronic states, in the DFT code, 4 runs (108 to 109 atoms): 359 to 371 s each on 16 vCPUs (AMD EPYC).", "PBEsol single point, with a search for lower electronic states, in the DFT code, 7 runs (107 to 109 atoms): 307 to 333 s each on 8 vCPUs (AMD EPYC).", "RPBE single point, with a search for lower electronic states, in the DFT code, 7 runs (107 to 109 atoms): 325 to 412 s each on 8 vCPUs (AMD EPYC)."]}